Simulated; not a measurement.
{"formula": "EuPt4In", "space_group": "F-43m", "property": "surface energy and work function", "of": {"face": "(1 0 0)", "termination": "half a plane of Eu, with 2 Pt at 0.95 Å beneath it as cut"}, "method": {"name": "r²SCAN on a slab", "program": "dft", "known_error": "In our r²SCAN tests on four faces of Fe and Ni, work functions were 0.25 to 1.0 eV too low, and Fe's mean surface energy matched measurement; other magnets' are untested."}, "notes": ["The slab was started in the crystal's magnetic order, and no other was tried at the face.", "The surface stress is rough: in our test on one face of a metal, it went from 0.8 to 1.9 N/m with the mesh and the thickness.", "The moments are sizes, for each element's outermost atoms, however deep those lie. Each is within a sphere whose radius is about 0.4 of its atom's shortest bond, so a change in that bond at the face changes the value by that alone.", "The cut leaves half of one plane on each side, and a face that ends in a whole plane can have very different values.", "The cut breaks 20.6 Eu–Pt (3.17 Å), 13.7 Pt–In (3.17 Å), 13.7 Pt–Pt (2.69 Å) and 6.9 Eu–In (3.31 Å) bonds per nm², for the two new faces together.", "The slab is bare and stoichiometric. A learned potential (PET-OMat) chose its cut and starting positions, from which r²SCAN relaxed it. A reconstruction may have been missed, and no other thickness was tried.", "The values leave out spin–orbit coupling.", "The remaining notes are on the crystal's structure and ground state.", "r²SCAN puts Eu's filled 4f levels too high, which narrows the gap of a compound of divalent Eu or closes it, and its volume can be 5% too small. It also binds trivalent Eu too weakly, by about 0.6 eV for each Eu atom beyond its usual error, in our test against measurement.", "r²SCAN can choose the wrong magnetic order in a metal."], "caution": "The crystal's structure or ground state is in some doubt; see the notes after the results.", "structure": {"cell": {"a": 7.64}, "sites": [["Eu", "4a", 0, 0, 0], ["Pt", "16e", 0.6244, 0.6244, 0.6244], ["In", "4c", 0.25, 0.25, 0.25]], "relaxed_in": "r²SCAN", "starting_structure": "a calculated one from the Materials Project", "slab": {"atoms": 36, "thickness_A": 11.5, "surface_cell": {"a": 7.64, "b": 7.64, "gamma": 90.0}}}, "values": {"surface_energy_J_per_m2": 1.33, "work_function_eV": 3.35, "tensile_surface_stress_averaged_over_directions_N_per_m": 2.0, "outer_atoms_move_out_from_slab_middle_A": {"Eu": -0.17}, "moment_within_spheres_of_topmost_atoms_μB": {"Eu": 6.72}, "their_moment_within_spheres_in_the_crystal_μB": {"Eu": 6.67}}, "ground_state": {"method": "r²SCAN", "program": "dft", "energy_above_hull_meV_per_atom": 13, "magnetic_order": "ferromagnetic"}, "notes_on_the_results": {"notes": ["Another cut of this face gives 1.53 J/m², as the mean of its two sides.", "Another cut of this face gives 1.43 J/m².", "The remaining notes are on the crystal's structure and ground state.", "Spin–orbit coupling takes the ground state's density of states at the Fermi level from 0.58 to 0.85 per eV per atom. So large a change may come from a sharp peak, and is then unreliable."]}, "run_times": {"this_property": ["The learned potential PET-OMat, first guess at the structure, which DFT may not use (6 atoms): 7 s on 4 vCPUs (AMD EPYC).", "The learned potential PET-OMat, screening and relaxations of candidate slabs, 3 runs (at most 96 atoms): from 45 s (1 face) to 2.2 min (7 faces) on 16 vCPUs (AMD EPYC), summing to 3.8 min.", "r²SCAN relaxation in a fixed cell, 7 runs (spin-polarised, cell with vacuum): from 40 s (18 atoms, 49 k-points, 4 steps) to 3.4 min (36 atoms, 25 k-points, 6 steps) on 16 vCPUs (Intel Xeon), summing to 16 min.", "r²SCAN single point, 9 runs (spin-polarised): from 50 s (18 atoms, 100 k-points, cell with vacuum) to 6.0 min (12 atoms, 900 k-points) on 16 vCPUs (Intel Xeon), summing to 30 min.", "r²SCAN single point, 3 runs (6 atoms, spin-polarised): from 2.3 min (1,500 k-points) to 3.1 min (1,920 k-points) on 4 vCPUs (Intel Xeon), summing to 7.9 min.", "Together these used 14 vCPU-hours.", "These runs were for 7 cuts of its faces together."]}}